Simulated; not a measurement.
{"formula": "TaVIr2", "space_group": "P4/mmm", "property": "plasma frequency and Fermi velocity", "method": {"name": "r²SCAN", "program": "The DFT code and BoltzTraP2 26.3.1", "known_error": "In our tests on 28 metals, its plasma frequencies missed the measured ones by 13% in the median and were mostly too high, most of all in the magnets Fe and FeSn, at 1.7 and 2.6 times the measured."}, "notes": ["BoltzTraP2 interpolated the bands from 14784 irreducible k-points. The sums over the Fermi surface are at 300 K, without spin–orbit coupling, averaged over magnetic domains. The plasma frequency is Drude's, unscreened. All electrons are taken to have one mean free path λ, which isn't calculated. Correlations that make electrons heavier are left out.", "These are the figures of the magnetic order that is given, and can change much with that order.", "The remaining notes are on the crystal's structure and ground state.", "r²SCAN can give a metal moments that are too large, or that the real one lacks, and can choose the wrong order."], "caution": "The crystal's structure or ground state is in some doubt; see the notes after the results.", "values": {"plasma_frequency_eV": 4.71, "rms_fermi_velocity_1e5_m_per_s": 5.12, "resistivity_times_mean_free_path_1e-16_ohm_m2": 12.5, "lowest_plasma_frequency_eV": 3.45, "highest_plasma_frequency_eV": 5.22, "resistivity_times_mean_free_path_along_best_axis_1e-16_ohm_m2": 10.1, "resistivity_times_mean_free_path_along_worst_axis_1e-16_ohm_m2": 23.8}, "structure": {"cell": {"a": 2.828, "c": 7.383}, "sites": [["Ta", "1a", 0, 0, 0], ["V", "1b", 0, 0, 0.5], ["Ir", "2h", 0.5, 0.5, 0.271]], "relaxed_in": "r²SCAN", "starting_structure": "a calculated one from the Alexandria database"}, "ground_state": {"method": "r²SCAN", "program": "dft", "energy_above_hull_meV_per_atom": 36, "magnetic_order": "antiferromagnetic"}, "notes_on_the_results": {"notes": ["The plasma frequency is 5.22 eV in the ab plane and 3.45 along c, with a root mean square of 4.71. On their own k-mesh, these sums have 0.48 states per eV and atom at the Fermi level.", "The resistivity times λ is 10.1 × 10⁻¹⁶ Ω m² in the ab plane and 23.8 along c, with a harmonic mean of 12.5.", "The remaining notes are on the crystal's structure and ground state.", "In its magnetic order, a distortion shifts atoms by up to 0.04 Å, which is averaged out in the structure that is given."]}, "run_times": {"this_property": ["r²SCAN single point with band energies, 81 runs (16 atoms, 864 k-points, spin-polarised): from 56 s (bands at 370 k-points) to 2.4 min (bands at 320 k-points) on 16 vCPUs (AMD EPYC), summing to 2.1 h.", "BoltzTraP2, band interpolation and Boltzmann transport, 5 runs (16 atoms): from 8 s (30 bands, 72 irreducible k-points) to 70 s (32 bands, 2,682 irreducible k-points) on 4 vCPUs (AMD EPYC), summing to 2.2 min.", "BoltzTraP2, band interpolation and Boltzmann transport, 2 runs (16 atoms, 32 bands): 3.2 min (7,189 irreducible k-points) and 16 min (14,784 irreducible k-points) on 32 vCPUs.", "Together these used 44 vCPU-hours."]}}